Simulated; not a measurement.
{"formula": "FeScO3", "space_group": "P6_3/mmc", "property": "dielectric response", "method": {"name": "r²SCAN+U (U = 2.5 eV on Fe) finite displacements for the vibrations and the Born charges, by forces and Berry phases, and HSE06 perturbation theory for the electronic permittivity, at 0 K, in its magnetic order and averaged over that order's domains", "program": "dft", "known_error": "In our tests of this method on magnetic insulators in which HSE06 gave a value, most of them with a U, the electronic permittivity was typically 5% from the measured one (12 crystals, whose mean errors reached 10%), and the static one typically 7% (15, many measured at room temperature, whose mean errors reached 21%)."}, "notes": ["Perturbation theory here doesn't take r²SCAN with spin, so the electronic permittivity is HSE06's, on the same structure.", "The indices and the reflectance, at normal incidence, hold well below the gap and above the vibrations, and the polarisability is by Clausius and Mossotti's relation. A single permittivity is a mean over directions, and the single index and the reflectance follow from the mean electronic permittivity. The principal indices are listed lowest first, and the birefringence is their spread.", "Tensors have x along a and y in the plane of a and b, and a Born tensor is that of the atom at its site's listed position, with a row for each direction of the field. An element's sites are numbered in the structure's order.", "The listed frequencies are harmonic, at Γ and transverse, with each degenerate set given once. Stability away from Γ wasn't calculated.", "The remaining notes are on the crystal's structure and ground state.", "Another structure of this formula, one from the Materials Project in space group P6_3cm, lies 10 meV per atom below the crystal.", "In our tests on oxides, the gap in r²SCAN with a U missed measured ones by 0.5 eV on average, and was about as often too wide as too narrow.", "r²SCAN+U can choose the wrong magnetic order, or give one to a crystal that really has none."], "caution": "The crystal's structure or ground state is in some doubt; see the notes after the results.", "structure": {"cell": {"a": 3.309, "c": 11.898}, "sites": [["Fe", "2c", "1/3", "2/3", 0.25], ["Sc", "2a", 0, 0, 0], ["O", "2b", 0, 0, 0.25], ["O", "4f", "1/3", "2/3", 0.0823]], "relaxed_in": "r²SCAN+U (U = 2.5 eV on Fe)", "starting_structure": "a calculated one from the Alexandria database"}, "values": {"static_permittivity": 24.5, "electronic_permittivity": 4.68, "ionic_permittivity": 19.8, "refractive_index": 2.16, "principal_refractive_indices": [2.144, 2.172, 2.172], "birefringence": 0.027, "reflectance_below_the_gap": 0.135, "electronic_polarisability_Å3_per_formula_unit": 7.42, "static_permittivity_tensor": [[17.2, 0, 0], [0, 17.2, 0], [0, 0, 39.0]], "electronic_permittivity_tensor": [[4.72, 0, 0], [0, 4.72, 0], [0, 0, 4.6]], "born_charges_e": [{"site": "Fe", "mean": 3.49, "tensor": [[3.17, 0, 0], [0, 3.17, 0], [0, 0, 4.13]]}, {"site": "Sc", "mean": 3.98, "tensor": [[4.23, 0, 0], [0, 4.23, 0], [0, 0, 3.49]]}, {"site": "O1", "mean": -2.23, "tensor": [[-2.58, 0, 0], [0, -2.58, 0], [0, 0, -1.54]]}, {"site": "O2", "mean": -2.62, "tensor": [[-2.41, 0, 0], [0, -2.41, 0], [0, 0, -3.04]]}], "infrared_active_frequencies_cm-1": [149, 163, 319, 340, 507, 578], "permittivity_that_each_adds": [0.29, 9.74, 7.25, 1.11, 0.62, 0.76], "other_optical_frequencies_cm-1": [111, 113, 180, 221, 322, 404, 406, 411, 579, 638, 656, 677], "highest_polar_longitudinal_frequency_cm-1": 721}, "ground_state": {"method": "r²SCAN+U", "program": "dft", "energy_above_hull_meV_per_atom": 33, "magnetic_order": "antiferromagnetic"}, "notes_on_the_results": {"notes": ["Of the 19.8 that the ions add to the mean permittivity, 9.74 comes from the vibration at 163 cm⁻¹ (kinetic energy 66% O and 33% Sc) and 7.25 from that at 319 cm⁻¹ (71% O and 25% Sc). The lowest vibration that adds 0.1 or more is at 149 cm⁻¹ (45% Sc, 42% Fe and 14% O), and adds 0.29. The polar vibrations' mean frequency, weighted by what each adds and taken over inverse squares, is 206 cm⁻¹.", "The lowest optical vibration's kinetic energy is 81% Fe and 19% O, and the highest one's 87% O and 13% Fe.", "The structure's symmetry forbids piezoelectricity.", "For comparison, the crystal was relaxed again and calculated wholly in PBEsol, with a U of 3.5 eV on Fe. Its volume there is 1.1% smaller. Its gap on the k-mesh is then 1.39 eV. That gives a mean electronic permittivity of 6.18 and a static one of 28.6, with the lowest vibration at 105 cm⁻¹. That relaxation, and any run in PBEsol with phonons or Berry phases, count in this record's times, but not in its values.", "The remaining notes are on the crystal's structure and ground state.", "A non-collinear magnetic order, of which none was calculated, is likely to be lower.", "In its magnetic order, a distortion shifts atoms by up to 0.02 Å, which is averaged out in the structure that is given."]}, "run_times": {"this_property": ["r²SCAN+U finite-difference Γ-point phonons with their ground state (40 atoms, 36 k-points, spin-polarised): 11 min on 16 vCPUs (AMD EPYC).", "r²SCAN+U single point with Berry-phase polarisation, 18 runs (40 atoms, 75 k-points, spin-polarised): 40 s to 4.2 min each on 16 vCPUs, summing to 31 min.", "HSE06 single point (40 atoms, 12 k-points, spin-polarised): 4.2 min on 16 vCPUs (Intel Xeon).", "HSE06 DFPT permittivity and Born charges with their ground state (40 atoms, 12 k-points, further k-points of its own for the field's response, spin-polarised): 13 min on 32 vCPUs (Intel Xeon).", "PBEsol+U single point (40 atoms, 24 k-points, spin-polarised): 55 s on 4 vCPUs (Intel Xeon).", "PBEsol+U single point (40 atoms, 100 k-points, spin-polarised): 36 s on 16 vCPUs (Intel Xeon).", "PBEsol+U relaxation (40 atoms, 24 k-points, spin-polarised, 6 steps): 24 s on 16 vCPUs (Intel Xeon).", "PBEsol+U single point with band energies, 3 runs (40 atoms, 100 k-points, spin-polarised): from 49 s (bands at 10 k-points) to 62 s (bands at 61 k-points) on 16 vCPUs (Intel Xeon), summing to 2.7 min.", "PBEsol+U DFPT Γ-point phonons, permittivity and Born charges with their ground state (40 atoms, 36 k-points, further k-points of its own for the field's response, spin-polarised): 8.2 min on 16 vCPUs (Intel Xeon).", "Together these used 22 vCPU-hours."]}}